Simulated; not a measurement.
{"formula": "Sc4In", "space_group": "I4/m", "property": "optical response and colour of a metal", "method": {"name": "r²SCAN", "program": "dft", "known_error": "In our tests on 21 metals, its reflectance near 633 nm missed the measured one by 4 percentage points in the median, but by 19 to 28 in copper, TiN and AuAl₂, and in an earlier test by 38 in VN."}, "notes": ["The spectrum is that of independent particles, without local fields or spin–orbit coupling. The free electrons' damping isn't calculated, but taken as 0.1 eV. The transitions between bands are smeared by 0.1 eV, and their lifetimes, which would smooth peaks and dips, are left out.", "A reflectance is a flat surface's at normal incidence, and the colour is that of its mirror reflection in daylight. They and ε are means over polarisations. The film is free-standing and has that mean ε, and the sunlight is AM1.5G. The sphere is far smaller than the wavelength, and a value for a range is a mean over photon energy.", "These are the figures of the magnetic order that is given, and can change much with that order. The plasma energy and colour can be far off if the moments are false.", "The lowest plasmon is taken as the first energy at which ε₁ rises through zero with an ε₂ under 2, or under 5 if that zero is sharp. The strongest peak of energy loss can lie far higher. Over 8 eV ε₁ often grazes zero, so the plasmon can be many eV wide, and another zero could have counted. Its energy hasn't been tested against measurement.", "The remaining notes are on the crystal's structure and ground state.", "r²SCAN can give a metal moments that are too large, or that the real one lacks, and can choose the wrong order."], "values": {"unscreened_plasma_energy_of_free_electrons_eV": 2.25, "polarisation_of_plasmon_and_onset": "none, as they are those of the mean ε", "lowest_plasmon_eV": 12.96, "interband_onset_eV": null, "reflectance_percent": {"450 nm": 47, "550 nm": 57, "633 nm": 58, "650 nm": 57}, "permittivity_at_633_nm": {"ε1": -3.9, "ε2": 20}, "interband_ε2": {"0.5 eV": 56, "0.75 eV": 39, "1 eV": 28, "1.25 eV": 29, "1.5 eV": 25, "2 eV": 19, "3 eV": 9.0, "5 eV": 6.1}, "plasmonic_quality_−ε1/ε2_at_633_nm": 0.2, "colour_CIELAB": {"L*": 79, "a*": 0, "b*": 9, "C*": 9}, "sunlight_absorbed_by_an_opaque_piece_percent": 44, "daylight_through_a_10_nm_film_percent": 30, "width_of_hyperbolic_range_eV": 0.0, "absorption_of_a_small_sphere_in_water_um2_per_um3": {"400 to 700 nm": 22, "700 to 1350 nm": 5.2}, "mean_interband_ε2_from_800_to_2500_nm": 34}, "structure": {"cell": {"a": 7.25, "c": 4.502}, "sites": [["Sc", "8h", 0.1999, 0.3928, 0], ["In", "2a", 0, 0, 0]], "relaxed_in": "r²SCAN", "starting_structure": "a calculated one from the Alexandria database"}, "ground_state": {"method": "r²SCAN", "program": "dft", "energy_above_hull_meV_per_atom": 84, "magnetic_order": "ferromagnetic"}, "notes_on_the_results": {"notes": ["The free electrons' plasma energy is 2.25 eV (2.2 across c and 2.3 along c). The mean ε₁ first rises through zero at 0.28 eV, but with an ε₂ of 92 that is too damped to count as a plasmon. The lowest zero that is sharp, or has little loss, is the plasmon at 12.96 eV.", "Up to 8 eV, the mean ε₂ of the transitions between bands has a local peak of 8.9 at 5.8 eV. It is already over 1 at 0.3 eV, the lowest energy that is looked at, so no onset is given. A clear window, in which it stays under 1 just above the plasmon, is looked for only where the plasmon lies under 5 eV.", "The absorption of a small sphere of it in water has no strong, clear peak between 0.5 and 5 eV, but rises to 60 μm² per μm³ by 5 eV. The sphere's plasmon needs ε₁ near −3.5 and a small ε₂.", "From 1.32 eV to 1.92 eV, ε₁ is negative for one polarisation and positive for another, and that is the widest of several such stretches. But to count as hyperbolic it has to be larger in size than ε₂ in both, and no such range is 0.05 eV wide. Within that stretch it comes nearest at 1.62 eV, where ε is −4.5 + 24i across c and 4.5 + 23i along c."]}, "run_times": {"this_property": ["r²SCAN single point with independent-particle optics (5 atoms, 768 k-points, 384-point k-mesh for the optics, 85 bands, k·p interpolation between the k-points, spin-polarised): 88 s on 4 vCPUs (AMD EPYC)."]}}